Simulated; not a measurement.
{"formula": "CaAl2C2", "space_group": "P-3m1", "property": "refractive index and optical absorption", "method": {"name": "r²SCAN by independent particles, moved to HSE06's gap, without excitons, local fields, phonons or spin–orbit coupling", "program": "dft", "known_error": "In our tests on 54 crystals with direct gaps over 1.2 eV, it missed the refractive index measured below the gap by 3% on average, while Abbe numbers were about a quarter too high, and absorption near the edge was often only half the measured."}, "notes": ["The onsets share the error of HSE06's gap. In our tests on 150 semiconductors to which it gave 1 to 4 eV, HSE06 missed the measured gap by 0.3 eV on average, and was up to about 1 eV too narrow in ionic ones.", "Coordinates of k are in the reciprocal axes of the conventional cell.", "The remaining notes are on the crystal's structure and ground state.", "The gap in r²SCAN is typically 20 to 30% too narrow, by our tests."], "caution": "Some of these results are doubtful; see the notes after them.", "values": {"refractive_index_at_long_wavelengths": 2.72, "electronic_permittivity": 7.39, "refractive_index_at_589_nm": 2.96, "refractive_index_at_589_nm_by_polarisation": {"across c": 2.89, "along c": 3.1}, "birefringence_at_long_wavelengths": 0.159, "birefringence_at_589_nm": 0.212, "abbe_number": null, "onset_of_direct_absorption_at_1_per_μm_eV": 2.77, "onset_above_band_gap_eV": 1.18, "onset_of_direct_absorption_at_10_per_μm_eV": 2.87, "direct_absorption_at_589_nm_per_μm": 0, "efficiency_of_an_ideal_solar_cell_0.5_μm_thick_by_direct_absorption_percent": 3.8}, "structure": {"cell": {"a": 3.461, "c": 6.248}, "sites": [["Ca", "1a", 0, 0, 0], ["Al", "2d", "1/3", "2/3", 0.3651], ["C", "2d", "1/3", "2/3", 0.7108]], "relaxed_in": "r²SCAN", "starting_structure": "a calculated one from the Open Quantum Materials Database"}, "ground_state": {"method": "r²SCAN", "program": "dft", "energy_above_hull_meV_per_atom": 0, "magnetic_order": "none"}, "notes_on_the_results": {"notes": ["Every transition is moved up by 0.54 eV, which makes the least direct gap 2.77 eV, as in HSE06. The band gap in HSE06 is 1.59 eV, and without phonons nothing is absorbed between the two.", "The transition across r²SCAN's least direct gap, at a point near k = (0.48, 0, 0.21), is weak: its Kane energy 2|p|²/m is 0.52 eV, as a mean over polarisations (0.79 across c and 0.00 along c). The first transition at that point whose mean Kane energy is 1 eV or more lies 1.38 eV higher.", "The polarisations' onsets lie close together: their spread, from where one reaches 1 per μm to where all do, is 0.03 eV.", "Up to 10 eV, the mean ε₂, smoothed, has peaks of 8.5 at 4.9 eV and 12 at 7.1 eV.", "The mean index rises by 0.2832 from 656 to 486 nm, for an Abbe number of 6.9, which doesn't count, since with phonons the crystal would absorb some of that light across its indirect gap.", "Sunlight (AM1.5G) offers 25.7 mA/cm² above the band gap of 1.59 eV, of which a film 500 nm thick on a mirror, with no reflection at its front, absorbs 3.3 by direct transitions. With only the radiative loss of a perfect absorber with that gap, a film's efficiency would be 3.8%. With so indirect a gap a real film also absorbs with a phonon's help, as silicon does, and could be far more efficient."]}, "run_times": {"this_property": ["HSE06 single point with band energies (5 atoms, 288 k-points, bands at 1 k-point): 12 s on 16 vCPUs (AMD EPYC).", "r²SCAN single point with independent-particle optics, 2 runs (5 atoms, 288 k-points): 4 s (1 k-point for the optics, 13 empty bands) and 17 s (21 empty bands) on 4 vCPUs (AMD EPYC).", "Together these used 4.6 vCPU-minutes."]}}